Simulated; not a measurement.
{"formula": "TiCuAl", "space_group": "Amm2", "property": "relaxed structure and formation energy", "method": {"name": "r²SCAN", "program": "dft", "known_error": "On alloys and other crystals with few anions or none in our tests, it missed measured formation enthalpies by 0.05 eV per atom and volumes by 1.5% on average. Its competing phases and elements may have used any of our builds. Put on one zero, their energies agreed within 0.13 meV per atom in nine of ten, but about one magnetic run in fifty ended in another state."}, "notes": ["A learned potential took the relaxation's first steps, and DFT finished it. No distortion of lower symmetry was looked for, except any that an order of spins or orbitals brings, so the crystal may be unstable against one.", "The hull is built from a list of measured and predicted phases of these elements, in the same method. Most of those were relaxed by a learned potential and then loosely by DFT, which in a few left the potential's cell as it was.", "In our tests the cohesive energies of 22 transition metals missed by 0.4 eV per atom on average, and a compound carries its elements' errors in proportion.", "The states at the Fermi level are averaged over about 0.1 eV.", "A label such as Ti1 counts that element's sites, in the structure's order.", "The formation energy is relative to ω-Ti (lower in r²SCAN than its usual form), fcc Cu and fcc Al.", "The relaxed crystal is itself among the listed phases, one from the Materials Project.", "r²SCAN can give a metal moments that are too large, or that the real one lacks, and can choose the wrong order."], "structure": {"cell": {"a": 8.067, "b": 5.054, "c": 8.534}, "sites": [["Ti", "4c", 0.1797, 0, 0], ["Ti", "4c", 0.3075, 0, 0.3271], ["Cu", "2a", 0, 0, 0.4932], ["Cu", "2b", 0.5, 0, 0.8259], ["Cu", "4d", 0, 0.2401, 0.2512], ["Al", "4c", 0.2373, 0, 0.6692], ["Al", "4e", 0.5, 0.2436, 0.0704]], "relaxed_in": "r²SCAN", "before_relaxation": {"source": "a calculated one from the Materials Project", "space_group": "Amm2", "cell": {"a": 8.091, "b": 5.088, "c": 8.598}, "sites": [["Ti", "4c", 0.181, 0, 0], ["Ti", "4c", 0.3075, 0, 0.3293], ["Cu", "2a", 0, 0, 0.4923], ["Cu", "2b", 0.5, 0, 0.8278], ["Cu", "4d", 0, 0.2384, 0.25], ["Al", "4c", 0.2387, 0, 0.6694], ["Al", "4e", 0.5, 0.2433, 0.072]]}}, "values": {"formation_energy_eV_per_atom": -0.366, "energy_above_hull_meV_per_atom": 35, "cohesive_energy_eV_per_atom": 4.42, "band_gap_eV": 0.0, "states_at_fermi_level_per_eV_per_atom": 0.43, "unenhanced_sommerfeld_coefficient_mJ_per_K2_per_mol_of_atoms": 1.0, "density_g_per_cm3": 5.28, "volume_Å3_per_atom": 14.5, "magnetic_order": "ferromagnetic", "kind_of_order_is_decided_in_this_method": true, "net_moment_μB_per_formula_unit": 1.3, "dimensions_of_bonding": 3, "is_polar": true, "nearest_neighbours_Å": {"Cu–Cu": 2.39, "Cu–Al": 2.42, "Ti–Cu": 2.84}, "neighbours": {"Ti1": "7 Cu at 2.86 to 2.98 Å, 5 Al (1 at 2.86, 2 at 2.92 and 2 at 2.95 Å) and 4 Ti (1 at 2.90, 1 at 2.98 and 2 at 3.10 Å)", "Ti2": "5 Cu (2 at 2.84, 1 at 2.86 and 2 at 2.97 Å), 7 Al at 2.90 to 2.97 Å and 4 Ti (1 at 2.98, 2 at 3.10 and 1 at 3.11 Å)", "Cu1 and Cu3": "4 Cu at 2.39 to 2.63 Å, 2 Al at 2.43 Å and 6 Ti at 2.84 to 2.91 Å [icosahedron]", "Cu2": "6 Al (2 at 2.42, 2 at 2.51 and 2 at 2.54 Å) and 6 Ti (4 at 2.97 and 2 at 2.98 Å) [icosahedron]", "Al1": "4 Cu (3 at 2.43 and 1 at 2.51 Å), 2 Al at 2.62 Å and 6 Ti at 2.86 to 2.97 Å [icosahedron]", "Al2": "2 Cu at 2.42 and 2.54 Å, 4 Al (1 at 2.46, 1 at 2.59 and 2 at 2.62 Å) and 6 Ti (2 at 2.90, 2 at 2.92 and 2 at 2.95 Å) [icosahedron]"}, "lowest_mixture_of_other_formulas": [{"formula": "Cu2TiAl", "space_group": "Fm-3m", "share_of_atoms": 0.667, "formation_energy_eV_per_atom": -0.337, "structure_is_from": "the Materials Project"}, {"formula": "TiAl", "space_group": "P4/mmm", "share_of_atoms": 0.333, "formation_energy_eV_per_atom": -0.444, "structure_is_from": "the Materials Project"}], "energy_above_that_mixture_meV_per_atom": 7}, "notes_on_the_results": {"notes": ["The crystal lies 35 meV per atom above another structure of this formula, one from our own calculations in space group Cmcm. That structure has a formation energy of −0.401 eV per atom and 14.4 Å³ per atom, and is listed with 12 atoms in its primitive cell. On its own mesh of k-points, that structure's gap is zero in r²SCAN."]}, "run_times": {"relaxation_and_ground_state": ["The learned potential PET-MAD, first guess at the structure, which DFT may not use (12 atoms): 13 s on 4 vCPUs (AMD EPYC).", "r²SCAN single point, 20 runs: from 14 s (12 atoms, 48 k-points, spin-polarised) to 12 min (24 atoms, 240 k-points, spin-polarised) on 4 vCPUs, summing to 52 min.", "r²SCAN relaxation, 2 runs (spin-polarised): 77 s (12 atoms, 256 k-points, 5 steps) and 3.5 min (24 atoms, 128 k-points, 4 steps) on 4 vCPUs (Intel Xeon 6975P-C).", "r²SCAN single point, 9 runs (spin-polarised, light settings): from 2.0 min to 23 min (both of those: 24 atoms, 128 k-points) on 4 vCPUs, summing to 82 min.", "r²SCAN relaxation (24 atoms, 135 k-points, spin-polarised, 5 steps): 18 min on 4 vCPUs (Intel Xeon Platinum 8375C).", "r²SCAN single point with band energies (12 atoms, 480 k-points, bands at 219 k-points, spin-polarised): 1.7 min on 4 vCPUs (AMD EPYC 9R45).", "Together these used 11 vCPU-hours."]}}